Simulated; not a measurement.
{"material": "amorphous Si₈₂Y₁₈ oxide", "family": "silicate glasses and oxynitrides", "design": {"base": "Si", "second": "Y", "second_percent": 18, "third": null, "third_percent": 0, "fourth": null, "fourth_percent": 0, "nitrogen": 0}, "nominal_atomic_percent": {"O": 65.64, "Si": 28.18, "Y": 6.19}, "method": "One cell of this glass, which learned potentials quenched from the melt and DFT then relaxed. One cell's values scatter about the glass's. Springs kept the hot anions from pairing. So fast a quench leaves more disorder than a real glass has, and the composition may really crystallise or unmix. VASP then calculated the cells in r²SCAN+rVV10 at one k-point, without spin. A cell counts as relaxed if no force is over 0.15 eV/Å. A learned potential proposes how the ions follow a strain or a field, and directions in which it slides are pinned. That can leave one cell's modulus a fifth too high. The moduli are Voigt's averages, an upper bound. Neighbours are counted within 1.32 times the cation's usual distance to its three nearest anions, and their means are over the cations. The mean bond length averages each kind of bond's median. The formation energy is from the elements' crystals and molecules, whose runs had their own cutoff and k-meshes, with no correction. The electrons' responses are plain r²SCAN's. The spectrum is of independent electrons on a finer mesh, with the empty bands raised by HSE06's shift. Tauc's line is fitted where α is 30,000 to 200,000 per cm, and no gap is given where it ends well below the cells' lowest transitions. The index is at 633 nm, from ε∞ in a finite field, with that spectrum's dispersion.", "check_against_measurements": {"summary": "Against measurements on dense films and bulk glasses of oxides and oxynitrides, this method's mean error, and its root-mean-square error in a change, were: density 1% low and 5% (45 cases); Young's modulus 18% low and 21% (29 cases); index 1% high and 3% (34 cases); dielectric constant κ 3% low and 37% (76 cases); Tauc gap 13% low and 23% (31 cases, and 1 with no value). Over amorphous materials of all sorts, they were 1% high and 2% for 50 bond lengths, and 1% high and 13% for 53 coordination numbers. No formation energy or thermal conductivity was compared.", "properties": {"density": {"bar": "met", "least_change_taken_as_resolved": "12%"}, "Young's modulus": {"bar": "missed, with an error in a change of 21% (23% among films), against a bar of 11% and 64% for predicting no change", "least_change_taken_as_resolved": "26%"}, "refractive index": {"bar": "missed, with an error in a change of 4.1% among films, against a bar of 3.5% and 19% for predicting no change", "least_change_taken_as_resolved": "7%"}, "dielectric constant κ": {"bar": "missed, with an error in a change of 37% (45% among films), against a bar of 15% and 90% for predicting no change", "least_change_taken_as_resolved": "57%"}, "Tauc gap": {"bar": "missed, with an error in a change of 23%, against a bar of 9% and 39% for predicting no change", "least_change_taken_as_resolved": "26%"}, "mean bond length": {"bar": "missed, with an error in a change of 2.7% among films, against a bar of 2% and 22% for predicting no change", "least_change_taken_as_resolved": "4%"}, "mean coordination number": {"bar": "missed, with an error in a change of 13% (15% among films), against a bar of 10% and 69% for predicting no change", "least_change_taken_as_resolved": "17%"}}}, "atoms_in_the_cell": {"O": 65, "Si": 28, "Y": 6}, "density_g_per_cm3": 2.845, "youngs_modulus_gpa": 64.149, "mean_coordination": 4.412, "mean_bond_length_angstrom": 1.809, "formation_energy_ev_per_atom": -3.105, "bulk_modulus_gpa": 42.079, "shear_modulus_gpa": 25.744, "failures": [], "structure_from_the_learned_potential": {"cubic_cell_side_angstrom": 11.143, "positions_angstrom": {"O": [[10.972, 5.544, 2.209], [7.936, 3.359, 6.538], [1.654, 10.475, 0.387], [1.802, 0.481, 7.959], [8.239, 6.738, 9.416], [10.766, 8.01, 2.902], [2.646, 4.611, 1.823], [7.006, 10.892, 3.433], [3.052, 0.628, 2.388], [2.335, 6.515, 8.282], [1.039, 1.002, 5.448], [5.772, 5.921, 3.401], [0.272, 9.428, 9.422], [3.549, 7.324, 3.733], [4.739, 1.569, 7.509], [3.472, 4.918, 4.321], [7.621, 3.998, 4.127], [0.308, 7.477, 6.598], [4.627, 3.187, 2.703], [9.195, 3.593, 1.703], [8.822, 1.968, 10.893], [5.194, 10.414, 1.036], [2.56, 9.228, 5.302], [0.631, 10.601, 2.796], [8.707, 4.23, 8.942], [6.138, 8.982, 10.527], [0.513, 3.581, 0.657], [9.138, 8.81, 8.107], [9.119, 0.943, 2.136], [10.012, 6.239, 4.654], [4.19, 8.407, 7.488], [1.108, 4.11, 8.693], [10.663, 10.692, 7.204], [7.21, 8.437, 4.666], [1.196, 7.895, 0.174], [2.301, 5.254, 10.672], [4.471, 7.607, 0.92], [6.625, 8.581, 2.134], [2.86, 2.607, 11.013], [4.328, 10.96, 9.723], [9.407, 10.074, 3.563], [9.348, 10.928, 9.576], [6.139, 1.958, 5.107], [2.671, 9.178, 2.507], [4.876, 9.675, 3.88], [3.615, 4.08, 8.709], [8.472, 6.332, 2.71], [1.844, 3.308, 6.29], [5.266, 5.962, 8.153], [6.246, 3.604, 8.632], [6.932, 2.272, 1.731], [6.858, 0.383, 10.382], [3.658, 1.784, 5.113], [10.819, 4.795, 6.601], [10.931, 2.209, 7.413], [6.801, 7.854, 7.417], [5.215, 6.64, 5.722], [1.958, 2.917, 3.658], [8.604, 1.467, 4.649], [8.902, 6.548, 6.82], [8.028, 1.673, 8.42], [4.941, 3.9, 6.397], [7.23, 4.966, 0.01], [9.84, 5.358, 10.976], [10.377, 9.562, 0.874]], "Si": [[2.097, 3.857, 0.415], [2.073, 2.201, 5.108], [2.042, 10.639, 1.975], [6.476, 9.3, 3.588], [10.46, 6.327, 6.236], [7.744, 3.227, 8.139], [10.023, 6.574, 3.046], [2.343, 5.143, 9.022], [3.223, 3.819, 3.149], [8.567, 0.306, 3.514], [0.558, 3.633, 7.254], [0.554, 0.8, 7.019], [10.552, 9.581, 2.512], [4.865, 2.27, 6.117], [0.563, 9.323, 11.054], [8.251, 0.918, 9.81], [7.617, 2.717, 5.082], [3.379, 8.951, 3.999], [10.124, 9.971, 8.558], [8.422, 5.304, 10.158], [8.246, 7.496, 8.013], [5.276, 7.318, 7.264], [5.582, 8.727, 0.91], [10.411, 4.508, 1.068], [8.484, 2.161, 1.305], [5.02, 4.396, 7.954], [5.594, 10.546, 10.529], [4.504, 6.155, 4.342]], "Y": [[7.575, 6.337, 4.785], [5.102, 1.052, 2.734], [6.827, 4.535, 2.065], [2.559, 6.976, 1.417], [3.293, 1.531, 9.112], [2.062, 8.525, 7.361]]}}, "structure_relaxed_by_dft": {"cubic_cell_side_angstrom": 11.126, "positions_angstrom": {"O": [[10.968, 5.528, 2.218], [7.924, 3.375, 6.526], [1.649, 10.472, 0.371], [1.799, 0.472, 7.931], [8.239, 6.728, 9.413], [10.773, 7.999, 2.884], [2.651, 4.607, 1.818], [7.003, 10.872, 3.431], [3.055, 0.652, 2.368], [2.338, 6.509, 8.255], [1.028, 0.994, 5.423], [5.758, 5.913, 3.412], [0.268, 9.414, 9.403], [3.535, 7.321, 3.727], [4.728, 1.567, 7.496], [3.449, 4.919, 4.328], [7.612, 3.999, 4.113], [0.298, 7.476, 6.602], [4.626, 3.192, 2.715], [9.195, 3.578, 1.713], [8.8, 1.97, 10.876], [5.178, 10.376, 1.03], [2.545, 9.232, 5.289], [0.642, 10.598, 2.789], [8.707, 4.222, 8.927], [6.128, 8.943, 10.507], [0.528, 3.555, 0.664], [9.116, 8.803, 8.091], [9.111, 0.928, 2.134], [9.992, 6.255, 4.645], [4.184, 8.427, 7.503], [1.086, 4.11, 8.675], [10.636, 10.674, 7.179], [7.204, 8.417, 4.672], [1.184, 7.885, 0.176], [2.288, 5.243, 10.651], [4.465, 7.559, 0.926], [6.616, 8.561, 2.137], [2.89, 2.603, 11.001], [4.315, 10.917, 9.705], [9.409, 10.057, 3.579], [9.345, 10.923, 9.558], [6.137, 1.957, 5.097], [2.677, 9.181, 2.49], [4.869, 9.662, 3.875], [3.596, 4.072, 8.69], [8.457, 6.331, 2.699], [1.851, 3.29, 6.288], [5.249, 5.96, 8.151], [6.236, 3.606, 8.624], [6.924, 2.263, 1.744], [6.85, 0.364, 10.366], [3.655, 1.782, 5.091], [10.807, 4.785, 6.56], [10.903, 2.202, 7.389], [6.788, 7.841, 7.417], [5.184, 6.652, 5.728], [1.944, 2.919, 3.647], [8.605, 1.471, 4.649], [8.883, 6.528, 6.817], [8.004, 1.67, 8.401], [4.936, 3.899, 6.382], [7.231, 4.944, 0.013], [9.845, 5.338, 10.967], [10.353, 9.561, 0.873]], "Si": [[2.108, 3.847, 0.415], [2.066, 2.192, 5.092], [2.047, 10.641, 1.957], [6.469, 9.282, 3.592], [10.44, 6.323, 6.226], [7.734, 3.228, 8.126], [10.01, 6.572, 3.035], [2.328, 5.138, 9.0], [3.216, 3.82, 3.151], [8.564, 0.302, 3.52], [0.55, 3.625, 7.233], [0.546, 0.794, 6.993], [10.547, 9.574, 2.513], [4.86, 2.266, 6.101], [0.555, 9.316, 11.035], [8.236, 0.917, 9.792], [7.613, 2.721, 5.072], [3.369, 8.949, 3.987], [10.106, 9.958, 8.538], [8.426, 5.292, 10.149], [8.233, 7.482, 8.006], [5.258, 7.322, 7.269], [5.571, 8.689, 0.91], [10.41, 4.487, 1.079], [8.476, 2.153, 1.309], [5.006, 4.393, 7.945], [5.587, 10.508, 10.51], [4.487, 6.154, 4.347]], "Y": [[7.566, 6.313, 4.782], [5.105, 1.055, 2.742], [6.79, 4.525, 2.056], [2.538, 6.963, 1.423], [3.29, 1.506, 9.106], [2.06, 8.533, 7.347]]}}, "run_times": ["melt and quench on the learned potential PET-MAD-S 1.6 (with VASP's single points, to correct its pressure), 6 runs (99 atoms): 4,747 to 7,895 s each on 4 vCPUs (AMD EPYC, Intel Xeon).", "r²SCAN+rVV10 relaxation in VASP, 6 runs (99 atoms): 235 to 418 s each on 16 vCPUs (AMD EPYC, Intel Xeon).", "r²SCAN response to a field in VASP, 4 runs (99 atoms): 1,291 to 2,075 s each on 16 vCPUs (AMD EPYC).", "r²SCAN+rVV10 force constants in VASP, 4 runs (99 atoms): 417 to 764 s each on 16 vCPUs (AMD EPYC, Intel Xeon).", "r²SCAN+rVV10 elastic constants in VASP, 6 runs (99 atoms): 729 to 1,672 s each on 16 vCPUs (AMD EPYC).", "HSE06 levels in VASP, 4 runs (99 atoms): 176 to 235 s each on 16 vCPUs (AMD EPYC, Intel Xeon).", "r²SCAN optical spectrum in VASP, 4 runs (99 atoms): 383 to 813 s each on 16 vCPUs (AMD EPYC, Intel Xeon)."]}